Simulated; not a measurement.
{"formula": "Bi4Ta2O11", "space_group": "P-1", "property": "Seebeck coefficient against doping and temperature", "of": {"carriers": "holes"}, "method": {"name": "Boltzmann equation at a constant relaxation time, on r²SCAN's bands with spin–orbit coupling", "program": "The DFT code and BoltzTraP2 26.3.1", "known_error": "In our only tests with gaps over 1 eV in r²SCAN, on three oxides and TiCoSb, whose gaps reach 2.2 eV, it fell short of all 14 measured coefficients, typically by a third. Our checks add no k-points between the lines that a note describes, so a value can occasionally be off by several times what they show, above all where many bands cross near an edge, as in a supercell."}, "notes": ["Each mass is that of one parabolic band with as many holes and the same conductivity or Seebeck coefficient.", "The values without an axis are for grains of all orientations side by side. In so low a symmetry the axes are the conductivity's principal ones, which are found anew at each doping and temperature.", "While one sign of carrier conducts, the coefficient depends on how the relaxation time changes with energy, and not on its length. The second set of values has scattering in proportion to the density of states, which in doped crystals missed measurements by more, nearly always falling short, and sometimes had the wrong sign.", "The highest power factor is sought among the dopings of 10¹⁷ to 10²¹ per cm³ that give the coefficient the carriers' own sign, and leave the Fermi level within 0.5 eV of the gap.", "Doping only moves the Fermi level in the static crystal's bands, which is crude at 10²¹ per cm³. Phonon drag and polarons are left out, and whether the crystal can be so doped or so heated isn't calculated.", "The remaining notes are on the crystal's structure and ground state.", "With spin–orbit coupling a gap in r²SCAN is usually too narrow, so it needn't be nearer the real one than the gap without."], "caution": "Some of these results are doubtful; see the notes after them.", "values": {"net_doping_per_cm3": [1e+18, 1e+19, 1e+20, 1e+21], "seebeck_coefficient_microvolt_per_K": {"300 K": [708, 510, 311, 116], "600 K": [760, 562, 363, 164], "900 K": [787, 589, 390, 190]}, "seebeck_coefficient_with_scattering_by_density_of_states_microvolt_per_K": {"300 K": [701, 502, 305, 114], "600 K": [751, 553, 354, 154], "900 K": [780, 581, 383, 183]}, "seebeck_coefficient_by_axis_microvolt_per_K": {"best conducting": {"300 K": [713, 514, 316, 124], "600 K": [764, 566, 367, 166], "900 K": [784, 586, 387, 184]}, "second": {"300 K": [689, 491, 292, 102], "600 K": [751, 553, 355, 160], "900 K": [792, 594, 396, 200]}, "third": {"300 K": [709, 510, 309, 88], "600 K": [750, 552, 353, 158], "900 K": [802, 603, 406, 216]}}, "conductivity_over_relaxation_time_1e18_per_ohm_m_s": {"300 K": [0.0056, 0.056, 0.55, 4.9], "600 K": [0.0044, 0.044, 0.44, 4.0], "900 K": [0.0036, 0.036, 0.35, 3.3]}, "conductivity_over_relaxation_time_by_axis_1e18_per_ohm_m_s": {"best conducting": {"300 K": [0.012, 0.12, 1.2, 10], "600 K": [0.0095, 0.095, 0.95, 8.8], "900 K": [0.0078, 0.077, 0.77, 7.1]}, "second": {"300 K": [0.0031, 0.031, 0.3, 2.4], "600 K": [0.0022, 0.022, 0.21, 1.9], "900 K": [0.0017, 0.017, 0.17, 1.6]}, "third": {"300 K": [0.0021, 0.02, 0.2, 1.6], "600 K": [0.0015, 0.015, 0.15, 1.2], "900 K": [0.0012, 0.012, 0.12, 1.1]}}, "fermi_level_below_the_valence_band_top_eV": {"300 K": [-0.16, -0.1, -0.04, 0.04], "600 K": [-0.37, -0.25, -0.13, 0.01], "900 K": [-0.59, -0.41, -0.23, -0.03]}, "conductivity_mass_in_electron_masses": {"300 K": [5.0, 5.0, 5.1, 5.8], "600 K": [6.4, 6.4, 6.5, 7.1], "900 K": [7.9, 7.9, 8.0, 8.7]}, "seebeck_mass_in_electron_masses": {"300 K": [5.3, 5.3, 5.2, 4.3], "600 K": [4.0, 3.9, 3.9, 3.5], "900 K": [3.2, 3.2, 3.2, 2.9]}, "highest_power_factor_over_relaxation_time_1e10_W_per_m_K2_s": {"300 K": 7.9, "600 K": 11, "900 K": 12}, "doping_at_that_power_factor_per_cm3": {"300 K": 5e+20, "600 K": 8e+20, "900 K": 1e+21}, "seebeck_coefficient_at_that_power_factor_microvolt_per_K": {"300 K": 180, "600 K": 188, "900 K": 194}, "gap_of_these_bands_eV": 2.91}, "structure": {"cell": {"a": 6.613, "b": 7.668, "c": 9.942, "alpha": 79.01, "beta": 89.57, "gamma": 89.87}, "sites": [["Bi", "2i", 0.0679, 0.0488, 0.3169], ["Bi", "2i", 0.1096, 0.5459, 0.3317], ["Bi", "2i", 0.2491, 0.8732, 0.023], ["Bi", "2i", 0.2644, 0.3749, 0.0196], ["Ta", "2i", 0.4105, 0.2024, 0.6906], ["Ta", "2i", 0.4155, 0.703, 0.6865], ["O", "2i", 0.0408, 0.0875, 0.1049], ["O", "2i", 0.0947, 0.6131, 0.118], ["O", "2i", 0.1316, 0.2576, 0.651], ["O", "2i", 0.1315, 0.6565, 0.673], ["O", "2i", 0.2832, 0.2691, 0.2623], ["O", "2i", 0.2862, 0.8542, 0.2629], ["O", "2i", 0.3428, 0.9464, 0.713], ["O", "2i", 0.3884, 0.1754, 0.8947], ["O", "2i", 0.4123, 0.6335, 0.9014], ["O", "2i", 0.4821, 0.4537, 0.685], ["O", "2i", 0.4941, 0.7823, 0.4998]], "relaxed_in": "r²SCAN", "starting_structure": "a calculated one from the Materials Project"}, "ground_state": {"method": "r²SCAN", "program": "dft", "energy_above_hull_meV_per_atom": 0, "magnetic_order": "none"}, "notes_on_the_results": {"notes": ["The holes are so heavy that they may hop rather than move in bands, which the calculation assumes.", "The bands have a gap of 2.91 eV, against a gap of 3.29 eV without spin–orbit coupling.", "Within 0.3 eV of their top, the valence bands have maxima at Γ (one valley), at the zone-boundary point k = (0, 0, 0.5) (one valley, 0.23 eV lower) and at Γ (one valley, 0.25 eV lower). Here k is in the reciprocal axes of the conventional cell. Valleys with a barrier of under 15 meV between them count as one. Where two bands cross, the interpolation can make the crossing look like a valley.", "The sums count the calculated bands' states within 1.2 eV of the band edges, with BoltzTraP2's limit on the Fermi function's argument (fd._FD_XMAX) set to 60. For the second set, our script finds the mean squared velocity at each energy in bins of 0.005 meV, on up to eight randomly shifted k-meshes.", "BoltzTraP2 interpolated the bands from 645 k-points that symmetry leaves distinct, and misses further points near the edges by about 1 meV. The crystal's lattice planes lie up to 9.8 Å apart, so each k-point near a band edge was put on a line of 12 across the zone, at right angles to those planes. As a check, the sums were repeated with lines of half as many, and with a Fourier series that is smoother from one line to the next, each time with other random shifts. That changes the given tables of Seebeck coefficients and conductivities by 1% or less, with a coefficient's size taken as at least 86 μV/K and at most 500.", "The remaining notes are on the crystal's structure and ground state.", "The ground state's band edges weren't searched for again with spin–orbit coupling, so its gap with that may be too wide.", "Without spin–orbit coupling, a wide gap in r²SCAN of an oxide of Bi is typically within about 10% of the measured edge of absorption."]}, "run_times": {"this_property": ["r²SCAN+SOC single point with band energies, 8 runs (34 atoms, 18 k-points): from 40 s (bands at 14 k-points) to 9.0 min (bands at 105 k-points) on 16 vCPUs, summing to 26 min.", "BoltzTraP2, band interpolation and Boltzmann transport, 3 runs (34 atoms, 22 bands): from 20 s to 22 s (both of those: 645 irreducible k-points) on 4 vCPUs (AMD EPYC), summing to 63 s.", "BoltzTraP2, band interpolation and search for valleys (34 atoms, 22 bands, 229 irreducible k-points): 2 s on 4 vCPUs (AMD EPYC).", "Together these used 6.9 vCPU-hours."]}}